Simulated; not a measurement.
{"formula": "InP", "space_group": "F-43m", "property": "point defect", "of": {"defect": "Fe on In's site"}, "method": {"name": "DD-RSH-CAM supercell at one k-point, with the atoms relaxed from where r²SCAN+rVV10 left them after a search in PBEsol, and corrected for its size, with r²SCAN+rVV10's changes of energy in a larger supercell of 128 atoms", "program": "VASP 6.6.1, with our DFT code for the band gap and the permittivities, and pydefect 0.10.1 for the correction", "known_error": "Only four levels of V to Ni in semiconductors were checked, which were 0.5 eV from measured ones on average and up to 1.2; those tests had no larger supercell and no relaxation in the hybrid. This method failed a later check on 3d metals on a host atom's site, though it would have passed without the cases in Ge. It missed 4 of 13 measured levels, and we allowed at most a fifth. With each missed one put at a band edge, it was off by 27% of the gap on average, and a guess of mid-gap by 28%. That leaves out 32 more, which it hadn't settled or hadn't been run for. Of the 8 in hosts other than Ge it missed 1, and was off by 19%, against that guess's 23%."}, "notes": ["Charges from +1 to −3 were calculated, in a supercell of 54 atoms whose images lie 12.5 Å apart. There, at one mean-value k-point, away from Γ, VASP relaxed 23 defect structures with PBEsol, and then, with r²SCAN+rVV10, the best at each charge that the defect held. A relaxation stops, often at its first step in the second functional, once it is predicted to gain under 4 meV more in the first or 8 meV in the second, and that gain is counted. One that runs out of steps may have up to 50 meV left. The size correction (after Kumagai and Oba) uses a static permittivity of 12.5.", "Where Fe has a partly filled d or f shell, its levels are less sure, since its starting structures and spins are r²SCAN's, and a hybrid too can misplace such a shell.", "Only the nearest neighbours are listed, so longer bonds may be left out."], "caution": "The crystal's structure or ground state is in some doubt; see the notes after the results.", "values": {"host_band_gap_eV": 1.46, "stable_charges": [0, -1], "transition_levels": [{"charges": "0/-1", "above_valence_band_eV": 0.54, "below_conduction_band_eV": 0.92}], "capture_of_a_carrier": {"charge_before": 0, "captures": "electron", "zero_phonon_line_eV": 0.92, "relaxation_energy_eV": 0.35, "mean_phonon_energy_meV": 24, "huang_rhys_factor": 14.6, "classical_barrier_to_nonradiative_capture_eV": 0.23, "emission_peak_if_radiative_eV": 0.57, "emission_width_at_300_K_eV": 0.33}}, "measured": ["Measured on InP (F-43m): defect level above the valence band 0.73 eV (for Fe, acceptor, most probable value).", "Measured on InP (F-43m): defect level above the valence band 0.8 eV (for Fe, acceptor (-/0), substitutional on cation site).", "Measured on InP (F-43m): defect level above the valence band 650 meV (for Fe, acceptor).", "Measured on InP (F-43m): defect level below the conduction band 0.66 eV (for Fe, deep acceptor, electrical transport).", "Measured on InP (F-43m): defect level below the conduction band 0.58 eV (for Fe, acceptor, most probable value)."], "structure": {"cell": {"a": 5.886}, "sites": [["In", "4a", 0, 0, 0], ["P", "4c", 0.25, 0.25, 0.25]], "relaxed_in": "r²SCAN+rVV10", "starting_structure": "a measured one from the Crystallography Open Database"}, "ground_state": {"method": "r²SCAN+rVV10", "program": "our DFT code", "energy_above_hull_meV_per_atom": 0, "magnetic_order": "none"}, "notes_on_the_results": {"notes": ["VASP then relaxed the perfect cell and five of the defect's structures in DD-RSH-CAM, on the same lattice but without dispersion forces. The perfect cell's atoms hardly moved. The valence-band top is the perfect cell's highest level, moved by r²SCAN's step from its k-point to the true top, and the gap of 1.5 eV is DD-RSH-CAM's by our DFT code. DD-RSH-CAM's share of exact exchange falls from 100% at short range to 10% at long range, which is the inverse of the crystal's electronic permittivity, and is half way between at 0.4 Å.", "With r²SCAN+rVV10, VASP also relaxed the states that are stable or nearly so in a larger supercell, of 128 atoms whose images lie 16.6 Å apart, and corrected them likewise. That changed their energies by −0.03 eV at 0 and −0.01 eV at −1. DD-RSH-CAM wasn't run in that cell, and its energies at those charges are given the same changes.", "As the Fermi level rises through the gap, the defect's charge goes from 0 to −1. (0/−1) lies 0.54 eV above the valence-band top and 0.92 eV below the conduction-band bottom. No positive state was found to be stable in the gap.", "Counting from the valence-band top, the study from r²SCAN+rVV10's energies, in HSE06's gap of 1.4 eV, has (0/−1) at 0.92 eV. That puts (0/−1) 0.49 eV below HSE06's conduction-band bottom.", "At a charge of −1, with four unpaired electrons and 97% of the atoms' spin on one Fe, it has 4 P at 2.46 Å, where In had 4 P at 2.55 Å. At a charge of 0, with five unpaired electrons and 92% of the atoms' spin on one Fe, it has 4 P at 2.41 Å, where In had 4 P at 2.55 Å.", "In DD-RSH-CAM some of the charge is in a band at a charge of +1, −2 and −3, so those are left out.", "The defect's own relaxation in DD-RSH-CAM gained 0.09 eV at 0 and 0.29 eV at −1.", "At a charge of 0 the defect can capture an electron from the conduction-band bottom, which frees 0.92 eV. The atoms then move, by 1.5 amu^½ Å in mass-weighted distance, and give 0.35 eV to phonons, so the emission peaks at 0.57 eV. Of that relaxation, 0.05 eV is the correction for the cell's size, mostly for the ions' polarisation beyond it. The motion and its forces are only those within the cell. By the forces that set off that motion, the phonons' mean energy is 24 meV, and so the Huang–Rhys factor is 15. That makes the band 0.22 eV wide at half its height in the cold, and 0.33 eV at 300 K. The two states' parabolas cross 0.23 eV up, which is the classical barrier to capture without light. Any error in DD-RSH-CAM's gap passes into these energies. Stiff modes rule the phonons' mean energy, so the Huang–Rhys factor is a lower bound. This isn't the light of a transition within Fe's own d or f shells, which wasn't calculated. This hybrid's light wasn't checked against measurement.", "The remaining notes are on the crystal's structure and ground state.", "At its size, the gap in r²SCAN+rVV10 is typically 20 to 40% too narrow, by our tests, and can be under half the real one."]}, "run_times": {"this_property": ["Our DFT code, r²SCAN DFPT permittivity and Born charges with their ground state (2 atoms, 432 k-points, 2,000-point k-mesh for the density and further k-points of its own for the field's response): 9 s on 4 vCPUs (Intel Xeon).", "Our DFT code, RPA@r²SCAN dielectric matrix at one q-point with its ground state (2 atoms, 2×2×2 k-mesh, 458 empty bands, 150 eV screening cutoff): 2 s on 4 vCPUs (AMD EPYC).", "Our DFT code, DD-RSH-CAM single point (2 atoms, 7×7×7 k-mesh): 8 s on 16 vCPUs (AMD EPYC).", "Our DFT code, DD-RSH-CAM's screened stand-in single point with band energies (2 atoms, 7×7×7 k-mesh, bands at 2 k-points): 17 s on 16 vCPUs (AMD EPYC).", "Our DFT code, r²SCAN single point, 2 runs (2 atoms): 2 s (6×6×6 k-mesh) and 3 s (9×9×9 k-mesh) on 4 vCPUs (Intel Xeon).", "Our DFT code, r²SCAN single point with band energies, 3 runs (2 atoms): from 4 s (7×7×7 k-mesh, bands at 4 k-points) to 7 s (6×6×6 k-mesh, bands at 45 k-points) on 4 vCPUs, summing to 17 s.", "Our DFT code, HSE06 single point with band energies (2 atoms, 7×7×7 k-mesh, bands at 2 k-points): 11 s on 16 vCPUs (AMD EPYC).", "Our DFT code, r²SCAN DFPT Γ-point phonons, permittivity and Born charges with their ground state (2 atoms, 432 k-points, 2,000-point k-mesh for the density and further k-points of its own for the field's response): 14 s on 4 vCPUs (AMD EPYC).", "pydefect, finite-size charge corrections, 32 runs: 2 to 4 s each on 4 vCPUs (Intel Xeon), summing to 69 s.", "Its runs, timed or not, include those on the perfect crystal, and the semilocal search for the defect's structures."]}}